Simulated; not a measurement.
{"formula": "SmCdB5O10", "space_group": "P2_1/c", "property": "orbital make-up of the electronic states", "method": {"name": "r²SCAN, with Löwdin's projections of the states", "program": "our DFT code", "known_error": "In our tests on 61 crystals, our DFT code and VASP agreed within 0.05 eV on a centre and 1 point on a share nine times in ten, but another choice of orbitals often changes a share by 10 to 60% of itself, and typically moves a centre by 0.1 eV, or by 0.3 for an early metal's d and 0.7 for a metal's p."}, "notes": ["Our DFT code projects the states on free atoms' orbitals, made orthogonal by Löwdin's method, and our own script averages over energy, so counts and shares are approximate.", "A shell's centre is the mean energy of the middle 80% of its filled states, over all its element's atoms, and its marks are the means around their 10% and 90% points. Its count includes its share of the bonds, so a formally empty shell has one too.", "What a shell has below the lowest energy that is counted, as in the 2s bands of N, O and F, is left out, so its count can be short.", "In our tests against measurement (in arXiv:1505.05245 and arXiv:2007.11150), r²SCAN put the d states of Zn and Cd 1.6 to 3.2 eV too high.", "Energies are from the valence-band top, and states are counted down to −12 eV, or −17 for Cd 4d. A shell may have gaps between its marks, so its centre is a mean and needn't be a level. Weight in a distant band can pull a mark far out, and the centre too.", "The shares of the highest filled and the lowest empty state are means over any states that are degenerate with them. Those within 0.3 eV can differ, since a flatter band nearby can outweigh that state.", "The d shell of Sm is wide enough to take in part of the neighbours' states, so its weight in the filled states can be too high.", "The remaining notes are on the crystal's structure and ground state.", "Sm is calculated as trivalent, with its 4f electrons held in the core, so their moment and levels are left out. Its PAW file is pslibrary's, regenerated with an added f projector that was set by agreement with VASP.", "Sm's empty 4f level may really lie below the conduction band, and narrow the gap.", "The gap in r²SCAN is usually too narrow, unless a real 4f level lies inside it."], "caution": "Some of these results are doubtful; see the notes after them.", "structure": {"cell": {"a": 8.578, "b": 7.889, "c": 12.588, "beta": 130.53}, "sites": [["Sm", "4e", 0.0479, 0.1792, 0.2375], ["Cd", "4e", 0.4705, 0.5955, 0.8711], ["B", "4e", 0.077, 0.676, 0.5961], ["B", "4e", 0.1471, 0.6054, 0.9901], ["B", "4e", 0.2789, 0.0309, 0.0578], ["B", "4e", 0.3321, 0.5739, 0.2485], ["B", "4e", 0.4699, 0.1763, 0.9049], ["O", "4e", 0.0225, 0.733, 0.9747], ["O", "4e", 0.1041, 0.1155, 0.9256], ["O", "4e", 0.1257, 0.5611, 0.8776], ["O", "4e", 0.1855, 0.7058, 0.2192], ["O", "4e", 0.2164, 0.5317, 0.6372], ["O", "4e", 0.2904, 0.5327, 0.1178], ["O", "4e", 0.306, 0.0822, 0.7977], ["O", "4e", 0.333, 0.6183, 0.5128], ["O", "4e", 0.4139, 0.1683, 0.4191], ["O", "4e", 0.4585, 0.1387, 0.1484]], "relaxed_in": "r²SCAN", "starting_structure": "a measured one from the Crystallography Open Database"}, "values": {"filled_shells": {"Sm 5d": {"electrons_per_atom": 1.1, "centre_eV": -2.93, "lower_mark_eV": -6.0, "upper_mark_eV": -1.0}, "Cd 4d": {"electrons_per_atom": 9.9, "centre_eV": -5.89, "lower_mark_eV": -6.8, "upper_mark_eV": -3.7}, "B 2p": {"electrons_per_atom": 1.1, "centre_eV": -5.23, "lower_mark_eV": -7.6, "upper_mark_eV": -2.4}, "O 2p": {"electrons_per_atom": 4.9, "centre_eV": -3.04, "lower_mark_eV": -7.2, "upper_mark_eV": -0.5}}, "shares_within_0.3_eV_of_the_valence_band_top_percent": {"O 2p": 94, "Cd 4d": 3, "Sm 5d": 1, "B 2p": 1, "the rest": 2}, "shares_within_0.3_eV_of_the_conduction_band_bottom_percent": {"O 2p": 11, "B 2p": 5, "Sm 5d": 5, "the rest": 79}, "shares_of_the_highest_filled_state_percent": {"O 2p": 94, "Cd 4d": 3, "Sm 5d": 1, "B 2p": 1, "the rest": 2}, "shares_of_the_lowest_empty_state_percent": {"O 2p": 9, "B 2p": 4, "Sm 5d": 4, "the rest": 83}}, "ground_state": {"method": "r²SCAN", "program": "our DFT code", "energy_above_hull_meV_per_atom": 0, "magnetic_order_without_4f_moments": "none"}, "notes_on_the_results": {"notes": ["The rest of the states lies in shells that aren't named, such as most elements' outer s, or in no orbital, as between the atoms. At the conduction-band bottom it is so large that the named shells are a poor description. Most metals' empty p shells aren't projected on, so their neighbours' counts and shares take in part of that weight."]}, "run_times": {"this_property": ["Our DFT code, r²SCAN single point with density of states (68 atoms, 36 k-points, 294-point k-mesh for the density of states): 2.7 min on 16 vCPUs (AMD EPYC)."]}}